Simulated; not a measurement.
{"formula": "Mo3Al", "space_group": "Pm-3n", "property": "relaxed structure and ground state", "method": {"name": "r²SCAN-L", "program": "VASP 6.6.1", "in_general": "The crystal is relaxed with density functional theory in VASP, a plane-wave PAW code, using r²SCAN-L, a meta-GGA functional that takes the density's Laplacian in place of the orbitals' kinetic energy, with spin. DFT starts from a learned potential's guess (PET-MAD or PET-OMat) where that lies near the starting structure, and from the starting structure too where the guess goes far. A few collinear magnetic orders are tried wherever a moment survives, and the relaxation keeps the starting symmetry unless such an order lowers it. All this is at 0 K, for perfectly ordered crystals, without zero-point energy, spin–orbit coupling, a Hubbard U or long-range dispersion forces. VASP gives the energies, forces and stresses, and our own optimiser moves the atoms and the cell, with the stress corrected for the finite cutoff. With moments it converges badly in VASP at these settings. In our tests on 16 small magnets a tenth of its runs failed, and only four crystals had a result after four or more hours on 16 CPUs. Four elements that it doesn't take here converged in it to energies that seem too low by over 0.1 eV per atom, and a compound could do the same.", "caveats": ["In our tests this functional took one or more elements, which it isn't run on, to energies that seem too low by over 0.1 eV per atom. A compound could do the same."]}, "structure": {"cell": {"a": 4.958}, "sites": [["Mo", "6c", 0.25, 0, 0.5], ["Al", "2a", 0, 0, 0]], "relaxed_in": "r²SCAN-L", "starting_structure": "a calculated one from the Materials Project", "before_relaxation": {"space_group": "Pm-3n", "cell": {"a": 4.951}, "sites": [["Mo", "6c", 0.25, 0, 0.5], ["Al", "2a", 0, 0, 0]]}}, "values": {"volume_Å3_per_atom": 15.23, "density_g_per_cm3": 8.58, "formation_energy_eV_per_atom": -0.25, "band_gap_eV": 0.0, "magnetic_order": "none"}, "notes_on_the_results": {"notes": ["Relaxed Mo₃Al: space group Pm-3n, 8 atoms in the primitive cell, 15.23 Å³ per atom, 8.58 g/cm³", "Neighbours: Mo has 10 Mo (2 at 2.48 and 8 at 3.04 Å) and 4 Al at 2.77 Å. Al has 12 Mo at 2.77 Å [icosahedron].", "Formation energy: −0.250 eV per atom, from bcc Mo (space group Im-3m) and fcc Al (space group Fm-3m).", "Magnetism: no moments. No lower state came from starting with parallel spins.", "Band gap (r²SCAN-L): none, so it is a metal. The density of states at the Fermi level, averaged over about 0.1 eV, is 0.46 per eV per atom."]}, "run_times": {"this_calculation": ["VASP, r²SCAN-L single point, 4 runs (8 atoms): from 1.9 min (256 k-points, light settings) to 5.4 min (256 k-points, spin-polarised, light settings) on 4 vCPUs (AMD EPYC), summing to 13 min.", "The learned potential PET-OMat, finite-difference Hessian to precondition DFT's relaxation (8 atoms): 8 s on 4 vCPUs (Intel Xeon).", "VASP, r²SCAN-L relaxation (8 atoms, 256 k-points, 3 steps): 2.9 min on 16 vCPUs (AMD EPYC).", "VASP, r²SCAN-L single point with band energies (8 atoms, 500 k-points, bands at 44 k-points): 2.4 min on 16 vCPUs (AMD EPYC).", "Together these used 2.3 vCPU-hours."]}}